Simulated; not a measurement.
{"formula": "Mg2Pd5InSi2", "space_group": "P4/mbm", "property": "plasma frequency and Fermi velocity", "method": {"name": "r²SCAN", "program": "The DFT code and BoltzTraP2 26.3.1", "known_error": "In our tests on 28 metals, its plasma frequencies missed the measured ones by 13% in the median and were mostly too high, most of all in the magnets Fe and FeSn, at 1.7 and 2.6 times the measured."}, "notes": ["BoltzTraP2 interpolated the bands from 2915 irreducible k-points. The sums over the Fermi surface are at 300 K, without spin–orbit coupling. The plasma frequency is Drude's, unscreened. All electrons are taken to have one mean free path λ, which isn't calculated. Correlations that make electrons heavier are left out."], "values": {"plasma_frequency_eV": 4.1, "rms_fermi_velocity_1e5_m_per_s": 5.64, "resistivity_times_mean_free_path_1e-16_ohm_m2": 17.8, "lowest_plasma_frequency_eV": 3.4, "highest_plasma_frequency_eV": 5.21, "resistivity_times_mean_free_path_along_best_axis_1e-16_ohm_m2": 12.0, "resistivity_times_mean_free_path_along_worst_axis_1e-16_ohm_m2": 23.3}, "structure": {"cell": {"a": 9.677, "c": 3.471}, "sites": [["Mg", "4g", 0.172, 0.672, 0], ["Pd", "2c", 0, 0.5, 0.5], ["Pd", "8j", 0.0726, 0.2118, 0.5], ["In", "2a", 0, 0, 0], ["Si", "4g", 0.3735, 0.8735, 0]], "relaxed_in": "r²SCAN", "starting_structure": "a calculated one from the Alexandria database"}, "ground_state": {"method": "r²SCAN", "program": "dft", "energy_above_hull_meV_per_atom": 60, "magnetic_order": "none"}, "notes_on_the_results": {"notes": ["The plasma frequency is 3.40 eV in the ab plane and 5.21 along c, with a root mean square of 4.10. On their own k-mesh, these sums have 0.33 states per eV and atom at the Fermi level.", "The resistivity times λ is 23.3 × 10⁻¹⁶ Ω m² in the ab plane and 12.0 along c, with a harmonic mean of 17.8."]}, "run_times": {"this_property": ["r²SCAN single point with band energies, 16 runs (20 atoms, 144 k-points): from 24 s (bands at 84 k-points) to 1.8 min (bands at 320 k-points) on 16 vCPUs (Intel Xeon), summing to 17 min.", "BoltzTraP2, band interpolation and Boltzmann transport, 6 runs (20 atoms): from 3 s (9 bands, 36 irreducible k-points) to 67 s (10 bands, 2,915 irreducible k-points) on 4 vCPUs (AMD EPYC), summing to 1.7 min.", "Together these used 4.7 vCPU-hours."]}}